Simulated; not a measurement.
{"material": "amorphous Al₀.₅Ba₀.₅O₀.₇₆N₀.₃₃ on GaN", "family": "amorphous insulators on GaN and silicon carbide", "design": {"channel": "GaN", "host": "Ba", "guest": "Al", "share": 0.5, "nitrogen": 0.3}, "what": "one periodic stack of amorphous Al₀.₅Ba₀.₅O₀.₇₆N₀.₃₃ and GaN(0001), with two interfaces", "formula": "Al28Ba28Ga120H18N140O49", "method": "Quenched from the melt with the learned potential PET-MAD, and partly relaxed in r²SCAN with the channel's inner planes held. The barriers use this stack's line-up, HSE06 edges for the channel, and dielectric-dependent PBE0 edges for the vibrating glass. The channel is two mirrored halves, whose backs are capped with hydrogen and face each other across a gap.", "check_against_measurements": {"summary": "Barriers for holes were compared with 18 photoemission values from three groups, mostly of simple oxides on GaN. A change of insulator within one group's values was 0.63 eV off, against 1.03 eV for predicting no change, but among the metal oxides alone it was hardly better than predicting no change. Barriers for electrons failed the same check (1.6 eV off, no better than no change), and oxynitrides, the interface's own dipole and the other properties are unchecked.", "properties": {"barrier for holes": {"bar": "missed, with an error in a change of 0.63 eV, where 0.5 was allowed and predicting no change gives 1.03", "least_change_taken_as_resolved": "0.65 eV"}}, "failed": {"barrier for electrons": "an error in a change of 1.63 eV, against a bar of 0.50 and 1.60 for predicting no change"}}, "known_limit": "Against 12 measured cases on GaN and SiC, ten of this method's conduction edges were within about 0.8 eV, as often high as low. MgO's was about 3 eV too low, and that of an oxide of Al and Ti 1.5 eV too high. So a change in the barrier for electrons between insulators was no better than predicting none.", "caveats": ["By our own rule, a cell is partly crystallised if its cations' strongest Bragg peak is over half a perfect crystal's. Glassy ones have 0.15 to 0.4 of it, and some lie between.", "The hybrid's gaps of these glasses can miss those of real films by about 2 eV either way. Silica's is 9.9 eV against a measured 8.9 (Afanas'ev and Stesmans, 2000), and MgO's barriers on GaN are 2.3 eV for holes and 0.1 for electrons, against a measured 1.2 and 2.8 (Supardan and colleagues, 2019)."], "against_photoemission": "This very pair wasn't compared. In the check's Al₂O₃ on GaN, the insulator's conduction edge over the channel's valence edge is 0.13 eV above the median of 3 series of measurements (whose values span 0.8 eV), and the barrier for holes is within 0.1 eV of the median of 2 series of measurements (whose values span 0.8 eV). In the check's Al₀.₆₄Ti₀.₃₆O₁.₆₈ on GaN, the insulator's conduction edge over the channel's valence edge is 1.55 eV above one group's measured value, and the barrier for holes is 0.66 eV above one group's measured value. Nitrogen moves the valence edge, and this design may miss by another amount.", "quench_ps": 13.8, "partly_crystallised": false, "strongest_bragg_peak_of_the_cations": 0.175, "barriers_ev": {"electrons": 1.282, "holes": -1.049}, "r2scan_gap_at_one_k_point_ev": 0.615, "largest_force_left_ev_angstrom": 0.42, "structure_from_learned_potential": {"lattice_angstrom": [[9.567, 5.524, 0.0], [-9.567, 5.524, 0.0], [0.0, 0.0, 51.825]], "sites_fractional": [["Ga", 0.9733, 0.482, 0.5415], ["Ga", 0.1707, 0.8285, 0.5429], ["Ga", 0.0038, 0.0129, 0.5427], ["Ga", 0.1618, 0.329, 0.5394], ["Ga", 0.3379, 0.6708, 0.5425], ["Ga", 0.3415, 0.1753, 0.5468], ["Ga", 0.5007, 0.5032, 0.5404], ["Ga", 0.6684, 0.8584, 0.5381], ["Ga", 0.5169, 0.0015, 0.5371], ["Ga", 0.6795, 0.3397, 0.5409], ["Ga", 0.8247, 0.6679, 0.5416], ["Ga", 0.8194, 0.1726, 0.5411], ["N", 0.1586, 0.6557, 0.5318], ["N", 0.3403, 0.0008, 0.5329], ["N", 0.1752, 0.1674, 0.529], ["N", 0.3308, 0.5007, 0.5296], ["N", 0.4932, 0.8283, 0.5258], ["N", 0.5064, 0.3356, 0.5304], ["N", 0.6661, 0.6815, 0.5299], ["N", 0.8424, 0.0139, 0.5284], ["N", 0.6631, 0.1728, 0.5255], ["N", 0.8304, 0.5127, 0.5268], ["N", 0.0027, 0.8372, 0.5318], ["N", 0.9955, 0.3308, 0.5281], ["Ga", 0.1653, 0.6645, 0.4924], ["Ga", 0.3338, 0.0013, 0.4924], ["Ga", 0.1683, 0.1662, 0.4916], ["Ga", 0.3329, 0.5004, 0.4915], ["Ga", 0.4985, 0.8316, 0.4892], ["Ga", 0.5005, 0.3322, 0.4922], ["Ga", 0.6669, 0.6683, 0.4913], ["Ga", 0.8361, 0.0027, 0.4908], ["Ga", 0.6673, 0.1682, 0.4892], ["Ga", 0.833, 0.5015, 0.4902], ["Ga", 0.0001, 0.8339, 0.4924], ["Ga", 0.9994, 0.333, 0.4909], ["N", 0.0, 0.5, 0.4789], ["N", 0.1667, 0.8333, 0.4789], ["N", 0.0, 0.0, 0.4789], ["N", 0.1667, 0.3333, 0.4789], ["N", 0.3333, 0.6667, 0.4789], ["N", 0.3333, 0.1667, 0.4789], ["N", 0.5, 0.5, 0.4789], ["N", 0.6667, 0.8333, 0.4789], ["N", 0.5, 0.0, 0.4789], ["N", 0.6667, 0.3333, 0.4789], ["N", 0.8333, 0.6667, 0.4789], ["N", 0.8333, 0.1667, 0.4789], ["Ga", 0.0, 0.5, 0.4412], ["Ga", 0.1667, 0.8333, 0.4412], ["Ga", 0.0, 0.0, 0.4412], ["Ga", 0.1667, 0.3333, 0.4412], ["Ga", 0.3333, 0.6667, 0.4412], ["Ga", 0.3333, 0.1667, 0.4412], ["Ga", 0.5, 0.5, 0.4412], ["Ga", 0.6667, 0.8333, 0.4412], ["Ga", 0.5, 0.0, 0.4412], ["Ga", 0.6667, 0.3333, 0.4412], ["Ga", 0.8333, 0.6667, 0.4412], ["Ga", 0.8333, 0.1667, 0.4412], ["N", 0.1667, 0.6667, 0.4288], ["N", 0.3333, 1.0, 0.4288], ["N", 0.1667, 0.1667, 0.4288], ["N", 0.3333, 0.5, 0.4288], ["N", 0.5, 0.8333, 0.4288], ["N", 0.5, 0.3333, 0.4288], ["N", 0.6667, 0.6667, 0.4288], ["N", 0.8333, 1.0, 0.4288], ["N", 0.6667, 0.1667, 0.4288], ["N", 0.8333, 0.5, 0.4288], ["N", 0.0, 0.8333, 0.4288], ["N", 1.0, 0.3333, 0.4288], ["Ga", 0.1667, 0.6667, 0.3911], ["Ga", 0.3333, 1.0, 0.3911], ["Ga", 0.1667, 0.1667, 0.3911], ["Ga", 0.3333, 0.5, 0.3911], ["Ga", 0.5, 0.8333, 0.3911], ["Ga", 0.5, 0.3333, 0.3911], ["Ga", 0.6667, 0.6667, 0.3911], ["Ga", 0.8333, 1.0, 0.3911], ["Ga", 0.6667, 0.1667, 0.3911], ["Ga", 0.8333, 0.5, 0.3911], ["Ga", 0.0, 0.8333, 0.3911], ["Ga", 1.0, 0.3333, 0.3911], ["N", 0.0, 0.5, 0.3787], ["N", 0.1667, 0.8333, 0.3787], ["N", 0.0, 0.0, 0.3787], ["N", 0.1667, 0.3333, 0.3787], ["N", 0.3333, 0.6667, 0.3787], ["N", 0.3333, 0.1667, 0.3787], ["N", 0.5, 0.5, 0.3787], ["N", 0.6667, 0.8333, 0.3787], ["N", 0.5, 0.0, 0.3787], ["N", 0.6667, 0.3333, 0.3787], ["N", 0.8333, 0.6667, 0.3787], ["N", 0.8333, 0.1667, 0.3787], ["Ga", 0.0, 0.5, 0.3409], ["Ga", 0.1667, 0.8333, 0.3409], ["Ga", 0.0, 0.0, 0.3409], ["Ga", 0.1667, 0.3333, 0.3409], ["Ga", 0.3333, 0.6667, 0.3409], ["Ga", 0.3333, 0.1667, 0.3409], ["Ga", 0.5, 0.5, 0.3409], ["Ga", 0.6667, 0.8333, 0.3409], ["Ga", 0.5, 0.0, 0.3409], ["Ga", 0.6667, 0.3333, 0.3409], ["Ga", 0.8333, 0.6667, 0.3409], ["Ga", 0.8333, 0.1667, 0.3409], ["N", 0.1667, 0.6667, 0.3286], ["N", 0.3333, 1.0, 0.3286], ["N", 0.1667, 0.1667, 0.3286], ["N", 0.3333, 0.5, 0.3286], ["N", 0.5, 0.8333, 0.3286], ["N", 0.5, 0.3333, 0.3286], ["N", 0.6667, 0.6667, 0.3286], ["N", 0.8333, 1.0, 0.3286], ["N", 0.6667, 0.1667, 0.3286], ["N", 0.8333, 0.5, 0.3286], ["N", 0.0, 0.8333, 0.3286], ["N", 1.0, 0.3333, 0.3286], ["H", 0.3333, 1.0, 0.3089], ["H", 0.1667, 0.1667, 0.3089], ["H", 0.3333, 0.5, 0.3089], ["H", 0.5, 0.8333, 0.3089], ["H", 0.6667, 0.6667, 0.3089], ["H", 0.6667, 0.1667, 0.3089], ["H", 0.8333, 0.5, 0.3089], ["H", 0.0, 0.8333, 0.3089], ["H", 1.0, 0.3333, 0.3089], ["Ga", 0.9981, 0.5035, 0.0005], ["Ga", 0.1667, 0.8341, 0.0004], ["Ga", 0.9984, 0.9998, 1.0], ["Ga", 0.1737, 0.3348, 0.0012], ["Ga", 0.332, 0.6661, 0.9969], ["Ga", 0.3322, 0.1642, 0.0009], ["Ga", 0.503, 0.5036, 0.0001], ["Ga", 0.6623, 0.8317, 0.9997], ["Ga", 0.4985, 0.9971, 0.9985], ["Ga", 0.6659, 0.3347, 0.9992], ["Ga", 0.8335, 0.6685, 0.9987], ["Ga", 0.8317, 0.166, 0.0073], ["N", 0.1665, 0.6669, 0.012], ["N", 0.3334, 0.9993, 0.0126], ["N", 0.1662, 0.1659, 0.013], ["N", 0.3356, 0.5031, 0.0123], ["N", 0.4958, 0.8311, 0.0118], ["N", 0.498, 0.3333, 0.0117], ["N", 0.6676, 0.6682, 0.0128], ["N", 0.8312, 0.9983, 0.0127], ["N", 0.6647, 0.1659, 0.0129], ["N", 0.8322, 0.5004, 0.0128], ["N", 0.0003, 0.8346, 0.0119], ["N", 0.0025, 0.3351, 0.0109], ["Ga", 0.1679, 0.6674, 0.0498], ["Ga", 0.3334, 0.9996, 0.0501], ["Ga", 0.1669, 0.1662, 0.0504], ["Ga", 0.3349, 0.502, 0.0499], ["Ga", 0.4989, 0.8326, 0.0494], ["Ga", 0.4998, 0.3338, 0.0499], ["Ga", 0.6672, 0.6666, 0.05], ["Ga", 0.8328, 0.9972, 0.0509], ["Ga", 0.6639, 0.1664, 0.0509], ["Ga", 0.833, 0.5006, 0.05], ["Ga", 0.9999, 0.8327, 0.0498], ["Ga", 0.0023, 0.3357, 0.0508], ["N", 0.0, 0.5, 0.0625], ["N", 0.1667, 0.8333, 0.0625], ["N", 0.0, 0.0, 0.0625], ["N", 0.1667, 0.3333, 0.0625], ["N", 0.3333, 0.6667, 0.0625], ["N", 0.3333, 0.1667, 0.0625], ["N", 0.5, 0.5, 0.0625], ["N", 0.6667, 0.8333, 0.0625], ["N", 0.5, 0.0, 0.0625], ["N", 0.6667, 0.3333, 0.0625], ["N", 0.8333, 0.6667, 0.0625], ["N", 0.8333, 0.1667, 0.0625], ["Ga", 0.0, 0.5, 0.1002], ["Ga", 0.1667, 0.8333, 0.1002], ["Ga", 0.0, 0.0, 0.1002], ["Ga", 0.1667, 0.3333, 0.1002], ["Ga", 0.3333, 0.6667, 0.1002], ["Ga", 0.3333, 0.1667, 0.1002], ["Ga", 0.5, 0.5, 0.1002], ["Ga", 0.6667, 0.8333, 0.1002], ["Ga", 0.5, 0.0, 0.1002], ["Ga", 0.6667, 0.3333, 0.1002], ["Ga", 0.8333, 0.6667, 0.1002], ["Ga", 0.8333, 0.1667, 0.1002], ["N", 0.1667, 0.6667, 0.1126], ["N", 0.3333, 1.0, 0.1126], ["N", 0.1667, 0.1667, 0.1126], ["N", 0.3333, 0.5, 0.1126], ["N", 0.5, 0.8333, 0.1126], ["N", 0.5, 0.3333, 0.1126], ["N", 0.6667, 0.6667, 0.1126], ["N", 0.8333, 1.0, 0.1126], ["N", 0.6667, 0.1667, 0.1126], ["N", 0.8333, 0.5, 0.1126], ["N", 0.0, 0.8333, 0.1126], ["N", 1.0, 0.3333, 0.1126], ["Ga", 0.1667, 0.6667, 0.1503], ["Ga", 0.3333, 1.0, 0.1503], ["Ga", 0.1667, 0.1667, 0.1503], ["Ga", 0.3333, 0.5, 0.1503], ["Ga", 0.5, 0.8333, 0.1503], ["Ga", 0.5, 0.3333, 0.1503], ["Ga", 0.6667, 0.6667, 0.1503], ["Ga", 0.8333, 1.0, 0.1503], ["Ga", 0.6667, 0.1667, 0.1503], ["Ga", 0.8333, 0.5, 0.1503], ["Ga", 0.0, 0.8333, 0.1503], ["Ga", 1.0, 0.3333, 0.1503], ["N", 0.0, 0.5, 0.1627], ["N", 0.1667, 0.8333, 0.1627], ["N", 0.0, 0.0, 0.1627], ["N", 0.1667, 0.3333, 0.1627], ["N", 0.3333, 0.6667, 0.1627], ["N", 0.3333, 0.1667, 0.1627], ["N", 0.5, 0.5, 0.1627], ["N", 0.6667, 0.8333, 0.1627], ["N", 0.5, 0.0, 0.1627], ["N", 0.6667, 0.3333, 0.1627], ["N", 0.8333, 0.6667, 0.1627], ["N", 0.8333, 0.1667, 0.1627], ["Ga", 0.0, 0.5, 0.2005], ["Ga", 0.1667, 0.8333, 0.2005], ["Ga", 0.0, 0.0, 0.2005], ["Ga", 0.1667, 0.3333, 0.2005], ["Ga", 0.3333, 0.6667, 0.2005], ["Ga", 0.3333, 0.1667, 0.2005], ["Ga", 0.5, 0.5, 0.2005], ["Ga", 0.6667, 0.8333, 0.2005], ["Ga", 0.5, 0.0, 0.2005], ["Ga", 0.6667, 0.3333, 0.2005], ["Ga", 0.8333, 0.6667, 0.2005], ["Ga", 0.8333, 0.1667, 0.2005], ["N", 0.1667, 0.6667, 0.2128], ["N", 0.3333, 1.0, 0.2128], ["N", 0.1667, 0.1667, 0.2128], ["N", 0.3333, 0.5, 0.2128], ["N", 0.5, 0.8333, 0.2128], ["N", 0.5, 0.3333, 0.2128], ["N", 0.6667, 0.6667, 0.2128], ["N", 0.8333, 1.0, 0.2128], ["N", 0.6667, 0.1667, 0.2128], ["N", 0.8333, 0.5, 0.2128], ["N", 0.0, 0.8333, 0.2128], ["N", 1.0, 0.3333, 0.2128], ["H", 0.3333, 1.0, 0.2325], ["H", 0.1667, 0.1667, 0.2325], ["H", 0.3333, 0.5, 0.2325], ["H", 0.5, 0.8333, 0.2325], ["H", 0.6667, 0.6667, 0.2325], ["H", 0.6667, 0.1667, 0.2325], ["H", 0.8333, 0.5, 0.2325], ["H", 0.0, 0.8333, 0.2325], ["H", 1.0, 0.3333, 0.2325], ["Al", 0.3411, 0.5012, 0.9499], ["Al", 0.9772, 0.5737, 0.897], ["O", 0.231, 0.8714, 0.7679], ["O", 0.1691, 0.4496, 0.6481], ["O", 0.6898, 0.7133, 0.9186], ["N", 0.9412, 0.4294, 0.7278], ["N", 0.7475, 0.1205, 0.7478], ["Ba", 0.4717, 0.0911, 0.7645], ["O", 0.1894, 0.8344, 0.9631], ["O", 0.841, 0.6805, 0.5786], ["Al", 0.0241, 0.4171, 0.7915], ["Al", 0.337, 0.9961, 0.9501], ["O", 0.3433, 0.0281, 0.9174], ["O", 0.995, 0.5246, 0.9638], ["Ba", 0.3695, 0.7015, 0.6653], ["N", 0.6309, 0.6223, 0.7513], ["N", 0.8449, 0.0639, 0.8087], ["O", 0.6492, 0.6317, 0.8324], ["N", 0.9296, 0.4308, 0.6207], ["Ba", 0.1785, 0.6097, 0.8456], ["N", 0.4048, 0.1217, 0.7013], ["Al", 0.2999, 0.934, 0.6923], ["O", 0.1372, 0.1562, 0.9194], ["O", 0.5724, 0.0104, 0.8481], ["O", 0.7026, 0.3253, 0.6855], ["O", 0.3714, 0.4451, 0.8075], ["Ba", 0.7825, 0.2495, 0.8388], ["O", 0.605, 0.7743, 0.6782], ["O", 0.4197, 0.3351, 0.8465], ["Ba", 0.3583, 0.4127, 0.7604], ["Al", 0.6474, 0.1721, 0.95], ["O", 0.6032, 0.9602, 0.6255], ["O", 0.1464, 0.8191, 0.5802], ["O", 0.2003, 0.835, 0.8267], ["Ba", 0.9952, 0.8571, 0.9246], ["O", 0.5057, 0.526, 0.9631], ["Al", 0.769, 0.3156, 0.9001], ["Ba", 0.0061, 0.3097, 0.9297], ["N", 0.831, 0.3333, 0.7864], ["Ba", 0.4676, 0.3082, 0.9239], ["Ba", 0.2116, 0.3356, 0.876], ["O", 0.3073, 0.9189, 0.6571], ["O", 0.6258, 0.3693, 0.6075], ["O", 0.3822, 0.7205, 0.5771], ["O", 0.3752, 0.8355, 0.7045], ["Ba", 0.6835, 0.5698, 0.8797], ["N", 0.4227, 0.4518, 0.6261], ["Ba", 0.4366, 0.1945, 0.6476], ["Al", 0.6592, 0.5148, 0.7293], ["O", 0.9055, 0.776, 0.6648], ["N", 0.3395, 0.2003, 0.5838], ["O", 0.8977, 0.2109, 0.6606], ["Al", 0.9986, 0.8367, 0.5788], ["O", 0.0494, 0.3644, 0.8246], ["Ba", 0.1828, 0.5015, 0.5981], ["Ba", 0.1669, 0.6747, 0.7355], ["N", 0.7375, 0.1703, 0.922], ["Ba", 0.9965, 0.2334, 0.7197], ["Al", 0.7944, 0.4082, 0.5992], ["Al", 0.1392, 0.7723, 0.795], ["O", 0.8206, 0.4873, 0.9181], ["O", 0.2087, 0.3309, 0.9652], ["Al", 0.8436, 0.1613, 0.7786], ["O", 0.5172, 0.5138, 0.575], ["O", 0.9554, 0.6959, 0.8783], ["O", 0.3898, 0.5802, 0.8561], ["Al", 0.8656, 0.4617, 0.6995], ["Ba", 0.8493, 0.1393, 0.605], ["N", 0.6471, 0.3474, 0.7409], ["Ba", 0.6029, 0.729, 0.6002], ["Ba", 0.6009, 0.8538, 0.8206], ["N", 0.3016, 0.6352, 0.9607], ["O", 0.1193, 0.8359, 0.7026], ["Ba", 0.4212, 0.9575, 0.5966], ["O", 0.976, 0.7682, 0.7936], ["N", 0.003, 1.0, 0.5803], ["Al", 0.3269, 0.243, 0.7019], ["Al", 0.4721, 0.3799, 0.5976], ["O", 0.9893, 0.5177, 0.6742], ["Ba", 0.9904, 0.8716, 0.8359], ["Al", 0.5716, 0.2744, 0.7092], ["Al", 0.1599, 0.1689, 0.5905], ["O", 0.124, 0.6023, 0.7916], ["N", 0.8217, 0.659, 0.9626], ["Al", 0.1612, 0.6661, 0.9504], ["O", 0.3374, 0.4551, 0.918], ["N", 0.5002, 0.0148, 0.9627], ["Al", 0.7951, 0.3189, 0.7498], ["O", 0.1227, 0.2908, 0.5739], ["N", 0.2592, 0.2484, 0.6708], ["Ba", 0.0532, 0.7126, 0.6413], ["O", 0.305, 0.1345, 0.964], ["Ba", 0.0043, 0.0468, 0.6626], ["N", 0.051, 0.2733, 0.776], ["N", 0.8189, 0.3484, 0.5671], ["Al", 0.468, 0.5147, 0.8356], ["O", 0.8179, 0.6015, 0.7076], ["O", 0.1471, 0.1613, 0.8268], ["O", 0.0102, 0.0281, 0.9653], ["Al", 0.9403, 0.7855, 0.6986], ["Al", 0.2535, 0.3466, 0.6431], ["Ba", 0.4082, 0.0655, 0.8655], ["Al", 0.9838, 0.3909, 0.6518], ["Al", 0.6753, 0.679, 0.9517], ["O", 0.5105, 0.4058, 0.7059], ["Al", 0.3235, 0.2687, 0.8164], ["Ba", 0.642, 0.0407, 0.6716], ["O", 0.6551, 0.9986, 0.5641], ["Ba", 0.5585, 0.8679, 0.9236], ["Ba", 0.7367, 0.5481, 0.7895], ["Ba", 0.6617, 0.8408, 0.7277], ["Ba", 0.6379, 0.5759, 0.6651], ["Al", 0.8254, 0.5034, 0.9523], ["O", 0.3621, 0.2034, 0.7894], ["O", 0.2227, 0.218, 0.7286], ["N", 0.9491, 0.405, 0.8843], ["O", 0.917, 0.9144, 0.7138], ["Al", 0.0331, 0.2051, 0.8104], ["O", 0.1279, 0.2046, 0.6223], ["O", 0.6236, 0.2992, 0.8833], ["N", 0.6816, 0.3358, 0.9635], ["Al", 0.1642, 0.1606, 0.9523], ["O", 0.1174, 0.667, 0.9183], ["O", 0.6643, 0.8211, 0.9647], ["Ba", 0.0819, 0.9937, 0.7571]]}, "structure_after_r2scan": {"lattice_angstrom": [[9.567, 5.524, 0.0], [-9.567, 5.524, 0.0], [0.0, 0.0, 51.825]], "sites_fractional": [["Ga", 0.9741, 0.4814, 0.5413], ["Ga", 0.169, 0.8269, 0.5425], ["Ga", 0.0014, 0.0079, 0.5424], ["Ga", 0.1618, 0.3259, 0.5402], ["Ga", 0.336, 0.6663, 0.5428], ["Ga", 0.339, 0.171, 0.5462], ["Ga", 0.5011, 0.4994, 0.5412], ["Ga", 0.6656, 0.8566, 0.5395], ["Ga", 0.5155, 0.9989, 0.5377], ["Ga", 0.6787, 0.337, 0.5408], ["Ga", 0.8243, 0.6664, 0.5417], ["Ga", 0.8207, 0.1761, 0.5423], ["N", 0.1583, 0.6545, 0.5315], ["N", 0.339, 0.9982, 0.5323], ["N", 0.1727, 0.1646, 0.5288], ["N", 0.3313, 0.4971, 0.5299], ["N", 0.4912, 0.8253, 0.526], ["N", 0.5055, 0.3324, 0.5301], ["N", 0.6647, 0.6795, 0.5303], ["N", 0.8393, 0.0128, 0.529], ["N", 0.6629, 0.1697, 0.5257], ["N", 0.8296, 0.5101, 0.5269], ["N", 0.0015, 0.8346, 0.5307], ["N", 0.9976, 0.3308, 0.5282], ["Ga", 0.1654, 0.6643, 0.4925], ["Ga", 0.3339, 0.0009, 0.4926], ["Ga", 0.1679, 0.166, 0.4917], ["Ga", 0.333, 0.4998, 0.4919], ["Ga", 0.4985, 0.8315, 0.4896], ["Ga", 0.5005, 0.3319, 0.4922], ["Ga", 0.6666, 0.6685, 0.4919], ["Ga", 0.8354, 0.0027, 0.4914], ["Ga", 0.6672, 0.1677, 0.4895], ["Ga", 0.8329, 0.5014, 0.4903], ["Ga", 0.0, 0.8335, 0.4923], ["Ga", 0.9997, 0.3327, 0.4911], ["N", 0.0, 0.5, 0.4789], ["N", 0.1667, 0.8333, 0.4789], ["N", 0.0, 0.0, 0.4789], ["N", 0.1667, 0.3333, 0.4789], ["N", 0.3333, 0.6667, 0.4789], ["N", 0.3333, 0.1667, 0.4789], ["N", 0.5, 0.5, 0.4789], ["N", 0.6667, 0.8333, 0.4789], ["N", 0.5, 0.0, 0.4789], ["N", 0.6667, 0.3333, 0.4789], ["N", 0.8333, 0.6667, 0.4789], ["N", 0.8333, 0.1667, 0.4789], ["Ga", 0.0, 0.5, 0.4412], ["Ga", 0.1667, 0.8333, 0.4412], ["Ga", 0.0, 0.0, 0.4412], ["Ga", 0.1667, 0.3333, 0.4412], ["Ga", 0.3333, 0.6667, 0.4412], ["Ga", 0.3333, 0.1667, 0.4412], ["Ga", 0.5, 0.5, 0.4412], ["Ga", 0.6667, 0.8333, 0.4412], ["Ga", 0.5, 0.0, 0.4412], ["Ga", 0.6667, 0.3333, 0.4412], ["Ga", 0.8333, 0.6667, 0.4412], ["Ga", 0.8333, 0.1667, 0.4412], ["N", 0.1667, 0.6667, 0.4288], ["N", 0.3333, 1.0, 0.4288], ["N", 0.1667, 0.1667, 0.4288], ["N", 0.3333, 0.5, 0.4288], ["N", 0.5, 0.8333, 0.4288], ["N", 0.5, 0.3333, 0.4288], ["N", 0.6667, 0.6667, 0.4288], ["N", 0.8333, 1.0, 0.4288], ["N", 0.6667, 0.1667, 0.4288], ["N", 0.8333, 0.5, 0.4288], ["N", 0.0, 0.8333, 0.4288], ["N", 1.0, 0.3333, 0.4288], ["Ga", 0.1667, 0.6667, 0.3911], ["Ga", 0.3333, 1.0, 0.3911], ["Ga", 0.1667, 0.1667, 0.3911], ["Ga", 0.3333, 0.5, 0.3911], ["Ga", 0.5, 0.8333, 0.3911], ["Ga", 0.5, 0.3333, 0.3911], ["Ga", 0.6667, 0.6667, 0.3911], ["Ga", 0.8333, 1.0, 0.3911], ["Ga", 0.6667, 0.1667, 0.3911], ["Ga", 0.8333, 0.5, 0.3911], ["Ga", 0.0, 0.8333, 0.3911], ["Ga", 1.0, 0.3333, 0.3911], ["N", 0.0, 0.5, 0.3787], ["N", 0.1667, 0.8333, 0.3787], ["N", 0.0, 0.0, 0.3787], ["N", 0.1667, 0.3333, 0.3787], ["N", 0.3333, 0.6667, 0.3787], ["N", 0.3333, 0.1667, 0.3787], ["N", 0.5, 0.5, 0.3787], ["N", 0.6667, 0.8333, 0.3787], ["N", 0.5, 0.0, 0.3787], ["N", 0.6667, 0.3333, 0.3787], ["N", 0.8333, 0.6667, 0.3787], ["N", 0.8333, 0.1667, 0.3787], ["Ga", 0.0, 0.5, 0.3409], ["Ga", 0.1667, 0.8333, 0.3409], ["Ga", 0.0, 0.0, 0.3409], ["Ga", 0.1667, 0.3333, 0.3409], ["Ga", 0.3333, 0.6667, 0.3409], ["Ga", 0.3333, 0.1667, 0.3409], ["Ga", 0.5, 0.5, 0.3409], ["Ga", 0.6667, 0.8333, 0.3409], ["Ga", 0.5, 0.0, 0.3409], ["Ga", 0.6667, 0.3333, 0.3409], ["Ga", 0.8333, 0.6667, 0.3409], ["Ga", 0.8333, 0.1667, 0.3409], ["N", 0.1667, 0.6667, 0.3286], ["N", 0.3333, 1.0, 0.3286], ["N", 0.1667, 0.1667, 0.3286], ["N", 0.3333, 0.5, 0.3286], ["N", 0.5, 0.8333, 0.3286], ["N", 0.5, 0.3333, 0.3286], ["N", 0.6667, 0.6667, 0.3286], ["N", 0.8333, 1.0, 0.3286], ["N", 0.6667, 0.1667, 0.3286], ["N", 0.8333, 0.5, 0.3286], ["N", 0.0, 0.8333, 0.3286], ["N", 1.0, 0.3333, 0.3286], ["H", 0.3333, 1.0, 0.3089], ["H", 0.1667, 0.1667, 0.3089], ["H", 0.3333, 0.5, 0.3089], ["H", 0.5, 0.8333, 0.3089], ["H", 0.6667, 0.6667, 0.3089], ["H", 0.6667, 0.1667, 0.3089], ["H", 0.8333, 0.5, 0.3089], ["H", 0.0, 0.8333, 0.3089], ["H", 1.0, 0.3333, 0.3089], ["Ga", 0.9976, 0.5016, 0.0006], ["Ga", 0.1661, 0.8317, 0.0005], ["Ga", 0.9979, 0.9984, 0.9998], ["Ga", 0.1745, 0.3334, 0.0011], ["Ga", 0.3325, 0.6641, 0.9971], ["Ga", 0.3326, 0.1625, 0.0008], ["Ga", 0.504, 0.5024, 0.9996], ["Ga", 0.6624, 0.8296, 0.9994], ["Ga", 0.4977, 0.995, 0.9986], ["Ga", 0.6666, 0.3316, 0.9994], ["Ga", 0.833, 0.666, 0.9984], ["Ga", 0.8311, 0.1645, 0.0069], ["N", 0.1665, 0.6652, 0.0123], ["N", 0.3326, 0.9974, 0.0127], ["N", 0.1668, 0.1645, 0.0131], ["N", 0.3366, 0.5012, 0.0125], ["N", 0.4966, 0.8297, 0.0119], ["N", 0.4985, 0.332, 0.0115], ["N", 0.6679, 0.6665, 0.0128], ["N", 0.831, 0.997, 0.0127], ["N", 0.6636, 0.1629, 0.0133], ["N", 0.8324, 0.4988, 0.0131], ["N", 0.0001, 0.8332, 0.0118], ["N", 0.0029, 0.3334, 0.011], ["Ga", 0.1679, 0.6672, 0.0498], ["Ga", 0.3333, 0.9994, 0.0501], ["Ga", 0.1669, 0.166, 0.0503], ["Ga", 0.3351, 0.5018, 0.0498], ["Ga", 0.499, 0.8325, 0.0493], ["Ga", 0.4997, 0.3338, 0.0496], ["Ga", 0.6671, 0.6664, 0.0498], ["Ga", 0.8327, 0.9971, 0.0507], ["Ga", 0.6638, 0.166, 0.0508], ["Ga", 0.8329, 0.5006, 0.05], ["Ga", 0.9997, 0.8324, 0.0496], ["Ga", 0.0023, 0.3355, 0.0506], ["N", 0.0, 0.5, 0.0625], ["N", 0.1667, 0.8333, 0.0625], ["N", 0.0, 0.0, 0.0625], ["N", 0.1667, 0.3333, 0.0625], ["N", 0.3333, 0.6667, 0.0625], ["N", 0.3333, 0.1667, 0.0625], ["N", 0.5, 0.5, 0.0625], ["N", 0.6667, 0.8333, 0.0625], ["N", 0.5, 0.0, 0.0625], ["N", 0.6667, 0.3333, 0.0625], ["N", 0.8333, 0.6667, 0.0625], ["N", 0.8333, 0.1667, 0.0625], ["Ga", 0.0, 0.5, 0.1002], ["Ga", 0.1667, 0.8333, 0.1002], ["Ga", 0.0, 0.0, 0.1002], ["Ga", 0.1667, 0.3333, 0.1002], ["Ga", 0.3333, 0.6667, 0.1002], ["Ga", 0.3333, 0.1667, 0.1002], ["Ga", 0.5, 0.5, 0.1002], ["Ga", 0.6667, 0.8333, 0.1002], ["Ga", 0.5, 0.0, 0.1002], ["Ga", 0.6667, 0.3333, 0.1002], ["Ga", 0.8333, 0.6667, 0.1002], ["Ga", 0.8333, 0.1667, 0.1002], ["N", 0.1667, 0.6667, 0.1126], ["N", 0.3333, 1.0, 0.1126], ["N", 0.1667, 0.1667, 0.1126], ["N", 0.3333, 0.5, 0.1126], ["N", 0.5, 0.8333, 0.1126], ["N", 0.5, 0.3333, 0.1126], ["N", 0.6667, 0.6667, 0.1126], ["N", 0.8333, 1.0, 0.1126], ["N", 0.6667, 0.1667, 0.1126], ["N", 0.8333, 0.5, 0.1126], ["N", 0.0, 0.8333, 0.1126], ["N", 1.0, 0.3333, 0.1126], ["Ga", 0.1667, 0.6667, 0.1503], ["Ga", 0.3333, 1.0, 0.1503], ["Ga", 0.1667, 0.1667, 0.1503], ["Ga", 0.3333, 0.5, 0.1503], ["Ga", 0.5, 0.8333, 0.1503], ["Ga", 0.5, 0.3333, 0.1503], ["Ga", 0.6667, 0.6667, 0.1503], ["Ga", 0.8333, 1.0, 0.1503], ["Ga", 0.6667, 0.1667, 0.1503], ["Ga", 0.8333, 0.5, 0.1503], ["Ga", 0.0, 0.8333, 0.1503], ["Ga", 1.0, 0.3333, 0.1503], ["N", 0.0, 0.5, 0.1627], ["N", 0.1667, 0.8333, 0.1627], ["N", 0.0, 0.0, 0.1627], ["N", 0.1667, 0.3333, 0.1627], ["N", 0.3333, 0.6667, 0.1627], ["N", 0.3333, 0.1667, 0.1627], ["N", 0.5, 0.5, 0.1627], ["N", 0.6667, 0.8333, 0.1627], ["N", 0.5, 0.0, 0.1627], ["N", 0.6667, 0.3333, 0.1627], ["N", 0.8333, 0.6667, 0.1627], ["N", 0.8333, 0.1667, 0.1627], ["Ga", 0.0, 0.5, 0.2005], ["Ga", 0.1667, 0.8333, 0.2005], ["Ga", 0.0, 0.0, 0.2005], ["Ga", 0.1667, 0.3333, 0.2005], ["Ga", 0.3333, 0.6667, 0.2005], ["Ga", 0.3333, 0.1667, 0.2005], ["Ga", 0.5, 0.5, 0.2005], ["Ga", 0.6667, 0.8333, 0.2005], ["Ga", 0.5, 0.0, 0.2005], ["Ga", 0.6667, 0.3333, 0.2005], ["Ga", 0.8333, 0.6667, 0.2005], ["Ga", 0.8333, 0.1667, 0.2005], ["N", 0.1667, 0.6667, 0.2128], ["N", 0.3333, 1.0, 0.2128], ["N", 0.1667, 0.1667, 0.2128], ["N", 0.3333, 0.5, 0.2128], ["N", 0.5, 0.8333, 0.2128], ["N", 0.5, 0.3333, 0.2128], ["N", 0.6667, 0.6667, 0.2128], ["N", 0.8333, 1.0, 0.2128], ["N", 0.6667, 0.1667, 0.2128], ["N", 0.8333, 0.5, 0.2128], ["N", 0.0, 0.8333, 0.2128], ["N", 1.0, 0.3333, 0.2128], ["H", 0.3333, 1.0, 0.2325], ["H", 0.1667, 0.1667, 0.2325], ["H", 0.3333, 0.5, 0.2325], ["H", 0.5, 0.8333, 0.2325], ["H", 0.6667, 0.6667, 0.2325], ["H", 0.6667, 0.1667, 0.2325], ["H", 0.8333, 0.5, 0.2325], ["H", 0.0, 0.8333, 0.2325], ["H", 1.0, 0.3333, 0.2325], ["Al", 0.3411, 0.498, 0.95], ["Al", 0.9766, 0.5593, 0.8984], ["O", 0.2124, 0.8797, 0.7696], ["O", 0.1501, 0.4195, 0.648], ["O", 0.6931, 0.715, 0.9183], ["N", 0.9241, 0.4116, 0.731], ["N", 0.751, 0.1051, 0.7536], ["Ba", 0.4713, 0.082, 0.7771], ["O", 0.1861, 0.8274, 0.9637], ["O", 0.8417, 0.6773, 0.578], ["Al", 0.0224, 0.4279, 0.795], ["Al", 0.3314, 0.9887, 0.9505], ["O", 0.3217, 0.01, 0.9178], ["O", 0.9947, 0.5203, 0.9643], ["Ba", 0.3273, 0.6486, 0.6735], ["N", 0.6139, 0.5975, 0.753], ["N", 0.8749, 0.0747, 0.8128], ["O", 0.6617, 0.6763, 0.8374], ["N", 0.9089, 0.3933, 0.6222], ["Ba", 0.1676, 0.6418, 0.8472], ["N", 0.3822, 0.0941, 0.7027], ["Al", 0.2818, 0.9057, 0.695], ["O", 0.1414, 0.1529, 0.9198], ["O", 0.5548, 0.0166, 0.8375], ["O", 0.6831, 0.2875, 0.6896], ["O", 0.4079, 0.4802, 0.8104], ["Ba", 0.7848, 0.2495, 0.8409], ["O", 0.5737, 0.7394, 0.6808], ["O", 0.4363, 0.3917, 0.8546], ["Ba", 0.3468, 0.3863, 0.7641], ["Al", 0.6392, 0.1632, 0.9494], ["O", 0.5992, 0.9361, 0.6256], ["O", 0.1453, 0.8147, 0.5793], ["O", 0.1882, 0.8603, 0.8271], ["Ba", 0.0092, 0.8547, 0.923], ["O", 0.5067, 0.526, 0.9631], ["Al", 0.7629, 0.3041, 0.9004], ["Ba", 0.9903, 0.2846, 0.9312], ["N", 0.8292, 0.3293, 0.7899], ["Ba", 0.4335, 0.2809, 0.916], ["Ba", 0.1995, 0.3747, 0.8757], ["O", 0.2962, 0.887, 0.6598], ["O", 0.6119, 0.3377, 0.6073], ["O", 0.3735, 0.7044, 0.5776], ["O", 0.3496, 0.8051, 0.7093], ["Ba", 0.6925, 0.5676, 0.8807], ["N", 0.4118, 0.4322, 0.6256], ["Ba", 0.4272, 0.1695, 0.6507], ["Al", 0.6413, 0.4842, 0.7321], ["O", 0.8798, 0.7464, 0.6655], ["N", 0.3327, 0.1878, 0.5827], ["O", 0.8833, 0.1768, 0.6621], ["Al", 0.9978, 0.8322, 0.5798], ["O", 0.0585, 0.385, 0.8276], ["Ba", 0.1635, 0.4902, 0.5996], ["Ba", 0.1413, 0.6595, 0.7406], ["N", 0.7238, 0.1535, 0.9212], ["Ba", 0.9784, 0.2208, 0.7225], ["Al", 0.7806, 0.3769, 0.5999], ["Al", 0.119, 0.7832, 0.7968], ["O", 0.8163, 0.4767, 0.9184], ["O", 0.2098, 0.3281, 0.9654], ["Al", 0.8598, 0.1671, 0.7828], ["O", 0.5249, 0.499, 0.5754], ["O", 0.9628, 0.6829, 0.8787], ["O", 0.3844, 0.6263, 0.8558], ["Al", 0.8456, 0.431, 0.7019], ["Ba", 0.843, 0.1107, 0.607], ["N", 0.6254, 0.3153, 0.7451], ["Ba", 0.5821, 0.7006, 0.604], ["Ba", 0.6167, 0.8671, 0.8147], ["N", 0.3028, 0.6327, 0.9612], ["O", 0.0949, 0.805, 0.702], ["Ba", 0.4185, 0.9411, 0.5978], ["O", 0.9526, 0.7703, 0.7951], ["N", 0.0001, 0.9941, 0.5796], ["Al", 0.3142, 0.2228, 0.7038], ["Al", 0.4654, 0.3604, 0.5978], ["O", 0.9689, 0.4797, 0.6762], ["Ba", 0.9663, 0.8928, 0.836], ["Al", 0.5508, 0.2377, 0.7133], ["Al", 0.1568, 0.1595, 0.5907], ["O", 0.1077, 0.6141, 0.7945], ["N", 0.8212, 0.6534, 0.9624], ["Al", 0.1601, 0.6592, 0.9511], ["O", 0.3355, 0.4591, 0.9179], ["N", 0.4943, 0.0074, 0.9628], ["Al", 0.7827, 0.302, 0.754], ["O", 0.1239, 0.287, 0.5748], ["N", 0.2604, 0.2405, 0.6719], ["Ba", 0.0371, 0.6844, 0.6457], ["O", 0.3028, 0.1287, 0.9643], ["Ba", 0.0038, 0.0294, 0.6671], ["N", 0.0645, 0.294, 0.7795], ["N", 0.8188, 0.3408, 0.5666], ["Al", 0.4788, 0.5627, 0.8402], ["O", 0.7958, 0.5699, 0.7088], ["O", 0.1767, 0.2023, 0.8316], ["O", 0.008, 0.0284, 0.9653], ["Al", 0.9142, 0.7524, 0.6993], ["Al", 0.2447, 0.3251, 0.643], ["Ba", 0.3934, 0.0614, 0.8573], ["Al", 0.9645, 0.3562, 0.6534], ["Al", 0.6775, 0.6773, 0.9511], ["O", 0.4954, 0.3758, 0.7092], ["Al", 0.3562, 0.312, 0.8241], ["Ba", 0.6219, 0.9993, 0.6723], ["O", 0.6452, 0.9909, 0.565], ["Ba", 0.5485, 0.8539, 0.9236], ["Ba", 0.7093, 0.5333, 0.7938], ["Ba", 0.6417, 0.8145, 0.73], ["Ba", 0.6096, 0.5442, 0.6681], ["Al", 0.8242, 0.4969, 0.9524], ["O", 0.4164, 0.2346, 0.8028], ["O", 0.2042, 0.1988, 0.7297], ["N", 0.9474, 0.3891, 0.8869], ["O", 0.8922, 0.8832, 0.714], ["Al", 0.0563, 0.2309, 0.8138], ["O", 0.1215, 0.178, 0.6232], ["O", 0.6244, 0.288, 0.8813], ["N", 0.6888, 0.3276, 0.9642], ["Al", 0.1649, 0.1572, 0.9527], ["O", 0.1173, 0.6581, 0.9192], ["O", 0.6657, 0.8184, 0.9647], ["Ba", 0.0469, 0.9692, 0.7561]]}, "definitions": "The barrier for holes is the channel's valence edge less the insulator's, and that for electrons is the insulator's conduction edge less the channel's. By our own rule, the glass's valence edge passes over one filled level for every 20 anions, which in oxides usually puts it 0.2 to 0.7 eV under the highest, and with nitrogen can put it further. Its conduction edge passes over up to as many empty levels that are spread over fewer than ten atoms.", "run_times": ["r²SCAN and HSE06 on the channel's crystal (4 atoms): 11 s on 16 vCPUs (Intel Xeon).", "melt, quench and vibrations of the glass with PET-MAD, 6 runs (108 atoms): 1,152 to 2,392 s each on 4 vCPUs (AMD EPYC, Intel Xeon).", "r²SCAN relaxation of the glass in the DFT code, 6 runs (108 atoms): 239 to 1,113 s each on 16 vCPUs (AMD EPYC, Intel Xeon).", "levels of the glass in the DFT code, once with HSE06 and twice with dielectric-dependent PBE0, 6 runs (108 atoms): 240 to 511 s each on 16 vCPUs (AMD EPYC, Intel Xeon).", "melt and quench of the insulator on the channel with PET-MAD, 10 runs (293 atoms): 1,005 to 2,079 s each on 16 vCPUs (AMD EPYC, Intel Xeon).", "r²SCAN relaxation of the stack in the DFT code, 10 runs (383 atoms): 418 to 1,424 s each on 16 vCPUs (AMD EPYC, Intel Xeon)."]}